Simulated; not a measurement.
{"formula": "AgUSe3", "space_group": "R-3", "property": "orbital make-up of the electronic states", "method": {"name": "r²SCAN+rVV10, with Löwdin's projections of the states", "program": "our DFT code", "known_error": "In our tests on 61 crystals, our DFT code and VASP agreed within 0.05 eV on a centre and 1 point on a share nine times in ten, but another choice of orbitals often changes a share by 10 to 60% of itself, and typically moves a centre by 0.1 eV, or by 0.3 for an early metal's d and 0.7 for a metal's p."}, "notes": ["Our DFT code projects the states on free atoms' orbitals, made orthogonal by Löwdin's method, and our own script averages over energy, so counts and shares are approximate.", "A shell's centre is the mean energy of the middle 80% of its filled states, over all its element's atoms, and its marks are the means around their 10% and 90% points. Its count includes its share of the bonds, so a formally empty shell has one too.", "Energies are from the valence-band top, and states are counted down to −12 eV, or −17 for U 6d and Se 4p. A shell may have gaps between its marks, so its centre is a mean and needn't be a level. Weight in a distant band can pull a mark far out, and the centre too.", "In reality the 5f states of U are much changed by spin–orbit coupling and by correlation, which are left out, so their figures are only a rough guide.", "The shares of the highest filled and the lowest empty state are means over any states that are degenerate with them. Those within 0.3 eV can differ, since a flatter band nearby can outweigh that state.", "The rest of the states lies in shells that aren't named, such as most elements' outer s, or in no orbital, as between the atoms. Most metals' empty p shells aren't projected on, so their neighbours' counts and shares take in part of that weight.", "The d shell of U is wide enough to take in part of the neighbours' states, so its weight in the filled states can be too high.", "These states are calculated without spin–orbit coupling, which would split Se 4p.", "The remaining notes are on the crystal's structure and ground state.", "A partly filled 5f shell has several states in r²SCAN, and a calculation can end in one that is up to 0.1 eV per atom above the lowest, with another gap and another ranking of the magnetic orders.", "The ground state's moments on uranium are the spins alone, without the orbital moments that spin–orbit coupling brings. The real moments on uranium, and their order, may be quite different, or they may vanish.", "r²SCAN puts the filled 5f levels of uranium too high and the empty ones too low, so the real gap may be much wider than r²SCAN's.", "With spin–orbit coupling a gap in r²SCAN+rVV10 is usually too narrow, so it needn't be nearer the real one than the gap without.", "r²SCAN+rVV10 can choose the wrong magnetic order, or give one to a crystal that really has none."], "caution": "The crystal's structure or ground state is in some doubt; see the notes after the results.", "structure": {"cell": {"a": 7.032, "c": 18.502}, "sites": [["Ag", "6c", 0, 0, 0.1505], ["U", "6c", 0, 0, 0.3367], ["Se", "18f", 0.0085, 0.3549, 0.9172]], "relaxed_in": "r²SCAN+rVV10", "starting_structure": "a calculated one from the Alexandria database"}, "values": {"filled_shells": {"Ag 4d": {"electrons_per_atom": 9.8, "centre_eV": -3.19, "lower_mark_eV": -4.0, "upper_mark_eV": -1.4}, "U 6d": {"electrons_per_atom": 2.6, "centre_eV": null, "lower_mark_eV": null, "upper_mark_eV": -0.9}, "U 5f": {"electrons_per_atom": 2.8, "centre_eV": -0.69, "lower_mark_eV": -2.2, "upper_mark_eV": -0.2}, "Se 4p": {"electrons_per_atom": 4.4, "centre_eV": -2.07, "lower_mark_eV": -3.9, "upper_mark_eV": -0.5}}, "shares_within_0.3_eV_of_the_valence_band_top_percent": {"U 5f": 48, "Se 4p": 37, "Ag 4d": 10, "U 6d": 3, "the rest": 2}, "shares_within_0.3_eV_of_the_conduction_band_bottom_percent": {"U 5f": 79, "Se 4p": 12, "U 6d": 5, "Ag 4d": 1, "the rest": 4}, "shares_of_the_highest_filled_state_percent": {"Se 4p": 55, "U 5f": 26, "Ag 4d": 14, "U 6d": 3, "the rest": 2}, "shares_of_the_lowest_empty_state_percent": {"U 5f": 84, "Se 4p": 8, "the rest": 7}}, "ground_state": {"method": "r²SCAN+rVV10", "program": "our DFT code", "energy_above_hull_meV_per_atom": 59, "magnetic_order": "antiferromagnetic", "kind_of_order_is_decided_in_this_method": false}, "notes_on_the_results": {"notes": ["Part of U 6d lies far down, among the s bands, which pull its lower mark down to −12.2 eV, and can pull its centre too, which comes out at −3.79 eV, so neither is given as a value.", "The remaining notes are on the crystal's structure and ground state.", "The magnetic order is undecided, since the states that were compared may fill their orbitals differently.", "An earlier run with moments ended about 44 meV per atom below the ground state that is given, in a state of the electrons that the final runs didn't find again. So the crystal's energy is probably too high by about that, and the differences between its magnetic orders are in doubt."]}, "run_times": {"this_property": ["Our DFT code, r²SCAN+rVV10 single point with density of states (10 atoms, 5×5×5 k-mesh, 10×10×10 k-mesh for the density of states, spin-polarised): 2.9 min on 16 vCPUs (Intel Xeon)."]}}